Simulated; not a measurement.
{"formula": "AgTi3S6", "space_group": "P-31c", "property": "surface energy and work function", "of": {"face": "(0 0 0 1)", "termination": "half a plane of Ag, with 3 S at 1.77 Å beneath it as cut"}, "method": {"name": "r²SCAN on a slab", "program": "dft", "known_error": "In our r²SCAN tests, work functions were 0.2 eV too low on average and up to 0.7 (37 faces of 16 crystals), and five elements' mean surface energies within 21% of measurement; compounds' are untested."}, "notes": ["The surface stress is rough: in our test on one face of a metal, it went from 0.8 to 1.9 N/m with the mesh and the thickness.", "The cut leaves half of one plane on each side, and a face that ends in a whole plane can have very different values.", "The cut breaks 9.8 Ag–S (2.68 Å) and 3.3 Ag–Ti (3.22 Å) bonds per nm², for the two new faces together.", "The slab is bare and stoichiometric. A learned potential (PET-OMat) chose its cut and starting positions, from which r²SCAN relaxed it. A reconstruction may have been missed, and no other thickness was tried."], "caution": "Some of these results are doubtful; see the notes after them.", "structure": {"cell": {"a": 5.95, "c": 12.784}, "sites": [["Ag", "2c", "1/3", "2/3", 0.25], ["Ti", "2b", 0, 0, 0], ["Ti", "4f", "1/3", "2/3", -0.0017], ["S", "12i", 0.0032, 0.333, 0.6112]], "relaxed_in": "r²SCAN", "starting_structure": "a calculated one from the Open Quantum Materials Database", "slab": {"atoms": 40, "thickness_A": 12.8, "surface_cell": {"a": 5.95, "b": 10.31, "gamma": 90.0}}}, "values": {"surface_energy_J_per_m2": 0.33, "work_function_eV": 4.16, "tensile_surface_stress_averaged_over_directions_N_per_m": -0.2, "outer_atoms_move_out_from_slab_middle_A": {"Ag": -0.27}}, "ground_state": {"method": "r²SCAN", "program": "dft", "energy_above_hull_meV_per_atom": 1, "magnetic_order": "none"}, "notes_on_the_results": {"notes": ["The atoms of so soft a crystal can stay where the learned potential left them, with forces under the limit, so the outer atoms' moves are unsure.", "Another cut of this face gives 0.37 J/m², as the mean of its two sides."]}, "run_times": {"this_property": ["The learned potential PET-OMat, first guess at the structure, which DFT may not use (20 atoms): 8 s on 4 vCPUs (Intel Xeon).", "The learned potential PET-OMat, screening and relaxations of candidate slabs, 3 runs (at most 112 atoms): from 85 s (1 face) to 6.8 min (14 faces) on 16 vCPUs, summing to 10 min.", "r²SCAN relaxation in a fixed cell, 4 runs (cell with vacuum): from 20 s (20 atoms, 49 k-points, 5 steps) to 2.9 min (100 atoms, 12 k-points, 6 steps) on 16 vCPUs (AMD EPYC), summing to 6.0 min.", "r²SCAN single point, 8 runs: from 16 s (20 atoms, 600 k-points) to 2.1 min (100 atoms, 24 k-points, cell with vacuum) on 16 vCPUs (AMD EPYC), summing to 9.7 min.", "Together these used 6.9 vCPU-hours.", "These runs were for 4 cuts of its faces together."]}}